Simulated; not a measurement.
{"material": "amorphous Sr₀.₆Ta₀.₄O₁.₆ on 4H-SiC", "family": "amorphous insulators on GaN and silicon carbide", "design": {"channel": "4H-SiC", "host": "Sr", "guest": "Ta", "share": 0.4, "nitrogen": 0}, "what": "one periodic stack of amorphous Sr₀.₆Ta₀.₄O₁.₆ and 4H-SiC(0001), with two interfaces", "formula": "Sr21Ta14C120H24O68Si120", "method": "Quenched from the melt with the learned potential PET-MAD, and partly relaxed in r²SCAN with the channel's inner planes held. The barriers use this stack's line-up, HSE06 edges for the channel, and dielectric-dependent PBE0 edges for the vibrating glass. The channel is two mirrored halves, whose backs are capped with hydrogen and face each other across a gap.", "check_against_measurements": {"summary": "Barriers for holes were compared with 18 photoemission values from three groups, mostly of simple oxides on GaN. A change of insulator within one group's values was 0.63 eV off, against 1.03 eV for predicting no change, but among the metal oxides alone it was hardly better than predicting no change. Barriers for electrons failed the same check (1.6 eV off, no better than no change), and oxynitrides, the interface's own dipole and the other properties are unchecked.", "properties": {"barrier for holes": {"bar": "missed, with an error in a change of 0.63 eV, where 0.5 was allowed and predicting no change gives 1.03", "least_change_taken_as_resolved": "0.65 eV"}}, "failed": {"barrier for electrons": "an error in a change of 1.63 eV, against a bar of 0.50 and 1.60 for predicting no change"}}, "known_limit": "Against 12 measured cases on GaN and SiC, ten of this method's conduction edges were within about 0.8 eV, as often high as low. MgO's was about 3 eV too low, and that of an oxide of Al and Ti 1.5 eV too high. So a change in the barrier for electrons between insulators was no better than predicting none.", "caveats": ["By our own rule, a cell is partly crystallised if its cations' strongest Bragg peak is over half a perfect crystal's. Glassy ones have 0.15 to 0.4 of it, and some lie between.", "The hybrid's gaps of these glasses can miss those of real films by about 2 eV either way. Silica's is 9.9 eV against a measured 8.9 (Afanas'ev and Stesmans, 2000), and MgO's barriers on GaN are 2.3 eV for holes and 0.1 for electrons, against a measured 1.2 and 2.8 (Supardan and colleagues, 2019)."], "quench_ps": 13.8, "partly_crystallised": false, "strongest_bragg_peak_of_the_cations": 0.333, "barriers_ev": {"electrons": -0.562, "holes": 3.588}, "r2scan_gap_at_one_k_point_ev": 1.99, "largest_force_left_ev_angstrom": 0.298, "structure_from_learned_potential": {"lattice_angstrom": [[9.228, 5.328, 0.0], [-9.228, 5.328, 0.0], [0.0, 0.0, 46.987]], "sites_fractional": [["Si", 0.0023, 0.5105, 0.5837], ["Si", 0.174, 0.8374, 0.5829], ["Si", 0.9993, 0.9976, 0.5862], ["Si", 0.1668, 0.3344, 0.5865], ["Si", 0.3339, 0.6735, 0.5836], ["Si", 0.3415, 0.1708, 0.5847], ["Si", 0.4994, 0.503, 0.5817], ["Si", 0.6614, 0.8282, 0.5831], ["Si", 0.4996, 0.0011, 0.5834], ["Si", 0.6704, 0.3415, 0.5839], ["Si", 0.8323, 0.6668, 0.5808], ["Si", 0.8287, 0.162, 0.585], ["C", 0.1692, 0.6702, 0.569], ["C", 0.3365, 0.0041, 0.5694], ["C", 0.168, 0.1675, 0.5724], ["C", 0.3315, 0.5024, 0.5712], ["C", 0.4995, 0.836, 0.5693], ["C", 0.5033, 0.3381, 0.5698], ["C", 0.6656, 0.6659, 0.5683], ["C", 0.8333, 0.9981, 0.5709], ["C", 0.6664, 0.1706, 0.5713], ["C", 0.834, 0.5016, 0.5688], ["C", 0.0027, 0.8348, 0.5707], ["C", 0.9993, 0.335, 0.5724], ["Si", 0.1672, 0.6672, 0.5295], ["Si", 0.3338, 0.0007, 0.5297], ["Si", 0.1664, 0.1667, 0.531], ["Si", 0.3323, 0.5001, 0.5302], ["Si", 0.4996, 0.8339, 0.5296], ["Si", 0.5007, 0.334, 0.5297], ["Si", 0.6662, 0.6664, 0.5289], ["Si", 0.8338, 0.9999, 0.5305], ["Si", 0.6666, 0.1675, 0.5303], ["Si", 0.8332, 0.4996, 0.5292], ["Si", 0.0008, 0.8342, 0.53], ["Si", 1.0, 0.3333, 0.531], ["C", 0.1667, 0.5, 0.5164], ["C", 0.3333, 0.8333, 0.5164], ["C", 0.1667, 1.0, 0.5164], ["C", 0.3333, 0.3333, 0.5164], ["C", 0.5, 0.6667, 0.5164], ["C", 0.5, 0.1667, 0.5164], ["C", 0.6667, 0.5, 0.5164], ["C", 0.8333, 0.8333, 0.5164], ["C", 0.6667, 1.0, 0.5164], ["C", 0.8333, 0.3333, 0.5164], ["C", 0.0, 0.6667, 0.5164], ["C", 0.0, 0.1667, 0.5164], ["Si", 0.1667, 0.5, 0.4761], ["Si", 0.3333, 0.8333, 0.4761], ["Si", 0.1667, 1.0, 0.4761], ["Si", 0.3333, 0.3333, 0.4761], ["Si", 0.5, 0.6667, 0.4761], ["Si", 0.5, 0.1667, 0.4761], ["Si", 0.6667, 0.5, 0.4761], ["Si", 0.8333, 0.8333, 0.4761], ["Si", 0.6667, 1.0, 0.4761], ["Si", 0.8333, 0.3333, 0.4761], ["Si", 0.0, 0.6667, 0.4761], ["Si", 0.0, 0.1667, 0.4761], ["C", 0.1667, 0.6667, 0.4626], ["C", 0.3333, 0.0, 0.4626], ["C", 0.1667, 0.1667, 0.4626], ["C", 0.3333, 0.5, 0.4626], ["C", 0.5, 0.8333, 0.4626], ["C", 0.5, 0.3333, 0.4626], ["C", 0.6667, 0.6667, 0.4626], ["C", 0.8333, 0.0, 0.4626], ["C", 0.6667, 0.1667, 0.4626], ["C", 0.8333, 0.5, 0.4626], ["C", 0.0, 0.8333, 0.4626], ["C", 0.0, 0.3333, 0.4626], ["Si", 0.1667, 0.6667, 0.4225], ["Si", 0.3333, 0.0, 0.4225], ["Si", 0.1667, 0.1667, 0.4225], ["Si", 0.3333, 0.5, 0.4225], ["Si", 0.5, 0.8333, 0.4225], ["Si", 0.5, 0.3333, 0.4225], ["Si", 0.6667, 0.6667, 0.4225], ["Si", 0.8333, 0.0, 0.4225], ["Si", 0.6667, 0.1667, 0.4225], ["Si", 0.8333, 0.5, 0.4225], ["Si", 0.0, 0.8333, 0.4225], ["Si", 0.0, 0.3333, 0.4225], ["C", 1.0, 0.5, 0.4092], ["C", 0.1667, 0.8333, 0.4092], ["C", 0.0, 0.0, 0.4092], ["C", 0.1667, 0.3333, 0.4092], ["C", 0.3333, 0.6667, 0.4092], ["C", 0.3333, 0.1667, 0.4092], ["C", 0.5, 0.5, 0.4092], ["C", 0.6667, 0.8333, 0.4092], ["C", 0.5, 1.0, 0.4092], ["C", 0.6667, 0.3333, 0.4092], ["C", 0.8333, 0.6667, 0.4092], ["C", 0.8333, 0.1667, 0.4092], ["Si", 1.0, 0.5, 0.3689], ["Si", 0.1667, 0.8333, 0.3689], ["Si", 0.0, 0.0, 0.3689], ["Si", 0.1667, 0.3333, 0.3689], ["Si", 0.3333, 0.6667, 0.3689], ["Si", 0.3333, 0.1667, 0.3689], ["Si", 0.5, 0.5, 0.3689], ["Si", 0.6667, 0.8333, 0.3689], ["Si", 0.5, 1.0, 0.3689], ["Si", 0.6667, 0.3333, 0.3689], ["Si", 0.8333, 0.6667, 0.3689], ["Si", 0.8333, 0.1667, 0.3689], ["C", 0.1667, 0.6667, 0.3555], ["C", 0.3333, 0.0, 0.3555], ["C", 0.1667, 0.1667, 0.3555], ["C", 0.3333, 0.5, 0.3555], ["C", 0.5, 0.8333, 0.3555], ["C", 0.5, 0.3333, 0.3555], ["C", 0.6667, 0.6667, 0.3555], ["C", 0.8333, 0.0, 0.3555], ["C", 0.6667, 0.1667, 0.3555], ["C", 0.8333, 0.5, 0.3555], ["C", 0.0, 0.8333, 0.3555], ["C", 0.0, 0.3333, 0.3555], ["H", 0.1667, 0.6667, 0.3327], ["H", 0.3333, 0.0, 0.3327], ["H", 0.1667, 0.1667, 0.3327], ["H", 0.3333, 0.5, 0.3327], ["H", 0.5, 0.8333, 0.3327], ["H", 0.5, 0.3333, 0.3327], ["H", 0.6667, 0.6667, 0.3327], ["H", 0.8333, 0.0, 0.3327], ["H", 0.6667, 0.1667, 0.3327], ["H", 0.8333, 0.5, 0.3327], ["H", 0.0, 0.8333, 0.3327], ["H", 0.0, 0.3333, 0.3327], ["Si", 0.0034, 0.5059, 0.9972], ["Si", 0.1671, 0.8387, 0.9967], ["Si", 0.9992, 0.0068, 0.0], ["Si", 0.1614, 0.3346, 0.0019], ["Si", 0.3409, 0.6668, 1.0], ["Si", 0.3297, 0.1702, 0.0018], ["Si", 0.493, 0.4931, 0.0007], ["Si", 0.6675, 0.8394, 0.0007], ["Si", 0.5019, 0.9993, 0.9996], ["Si", 0.659, 0.3283, 0.999], ["Si", 0.8306, 0.6696, 0.9959], ["Si", 0.8303, 0.1686, 0.9997], ["C", 0.1703, 0.6712, 0.0115], ["C", 0.3338, 0.0023, 0.012], ["C", 0.1649, 0.1701, 0.0149], ["C", 0.3307, 0.4976, 0.0145], ["C", 0.5012, 0.8355, 0.0142], ["C", 0.4984, 0.3328, 0.0146], ["C", 0.6632, 0.6665, 0.0114], ["C", 0.832, 0.0038, 0.0141], ["C", 0.665, 0.1666, 0.0135], ["C", 0.8315, 0.5015, 0.0106], ["C", 0.9981, 0.8344, 0.0115], ["C", 0.9959, 0.3361, 0.0127], ["Si", 0.167, 0.6677, 0.0524], ["Si", 0.3332, 0.9998, 0.0529], ["Si", 0.1663, 0.1672, 0.0542], ["Si", 0.3329, 0.4995, 0.0541], ["Si", 0.5002, 0.834, 0.0538], ["Si", 0.5, 0.3333, 0.054], ["Si", 0.6666, 0.6666, 0.0528], ["Si", 0.833, 0.0008, 0.0538], ["Si", 0.6664, 0.1666, 0.0535], ["Si", 0.8334, 0.5008, 0.0521], ["Si", 0.9995, 0.8327, 0.0524], ["Si", 0.9988, 0.334, 0.0533], ["C", 0.1667, 0.5, 0.0669], ["C", 0.3333, 0.8333, 0.0669], ["C", 0.1667, 1.0, 0.0669], ["C", 0.3333, 0.3333, 0.0669], ["C", 0.5, 0.6667, 0.0669], ["C", 0.5, 0.1667, 0.0669], ["C", 0.6667, 0.5, 0.0669], ["C", 0.8333, 0.8333, 0.0669], ["C", 0.6667, 1.0, 0.0669], ["C", 0.8333, 0.3333, 0.0669], ["C", 0.0, 0.6667, 0.0669], ["C", 0.0, 0.1667, 0.0669], ["Si", 0.1667, 0.5, 0.1072], ["Si", 0.3333, 0.8333, 0.1072], ["Si", 0.1667, 1.0, 0.1072], ["Si", 0.3333, 0.3333, 0.1072], ["Si", 0.5, 0.6667, 0.1072], ["Si", 0.5, 0.1667, 0.1072], ["Si", 0.6667, 0.5, 0.1072], ["Si", 0.8333, 0.8333, 0.1072], ["Si", 0.6667, 1.0, 0.1072], ["Si", 0.8333, 0.3333, 0.1072], ["Si", 0.0, 0.6667, 0.1072], ["Si", 0.0, 0.1667, 0.1072], ["C", 0.1667, 0.6667, 0.1206], ["C", 0.3333, 0.0, 0.1206], ["C", 0.1667, 0.1667, 0.1206], ["C", 0.3333, 0.5, 0.1206], ["C", 0.5, 0.8333, 0.1206], ["C", 0.5, 0.3333, 0.1206], ["C", 0.6667, 0.6667, 0.1206], ["C", 0.8333, 0.0, 0.1206], ["C", 0.6667, 0.1667, 0.1206], ["C", 0.8333, 0.5, 0.1206], ["C", 0.0, 0.8333, 0.1206], ["C", 0.0, 0.3333, 0.1206], ["Si", 0.1667, 0.6667, 0.1608], ["Si", 0.3333, 0.0, 0.1608], ["Si", 0.1667, 0.1667, 0.1608], ["Si", 0.3333, 0.5, 0.1608], ["Si", 0.5, 0.8333, 0.1608], ["Si", 0.5, 0.3333, 0.1608], ["Si", 0.6667, 0.6667, 0.1608], ["Si", 0.8333, 0.0, 0.1608], ["Si", 0.6667, 0.1667, 0.1608], ["Si", 0.8333, 0.5, 0.1608], ["Si", 0.0, 0.8333, 0.1608], ["Si", 0.0, 0.3333, 0.1608], ["C", 1.0, 0.5, 0.174], ["C", 0.1667, 0.8333, 0.174], ["C", 0.0, 0.0, 0.174], ["C", 0.1667, 0.3333, 0.174], ["C", 0.3333, 0.6667, 0.174], ["C", 0.3333, 0.1667, 0.174], ["C", 0.5, 0.5, 0.174], ["C", 0.6667, 0.8333, 0.174], ["C", 0.5, 1.0, 0.174], ["C", 0.6667, 0.3333, 0.174], ["C", 0.8333, 0.6667, 0.174], ["C", 0.8333, 0.1667, 0.174], ["Si", 1.0, 0.5, 0.2143], ["Si", 0.1667, 0.8333, 0.2143], ["Si", 0.0, 0.0, 0.2143], ["Si", 0.1667, 0.3333, 0.2143], ["Si", 0.3333, 0.6667, 0.2143], ["Si", 0.3333, 0.1667, 0.2143], ["Si", 0.5, 0.5, 0.2143], ["Si", 0.6667, 0.8333, 0.2143], ["Si", 0.5, 1.0, 0.2143], ["Si", 0.6667, 0.3333, 0.2143], ["Si", 0.8333, 0.6667, 0.2143], ["Si", 0.8333, 0.1667, 0.2143], ["C", 0.1667, 0.6667, 0.2278], ["C", 0.3333, 0.0, 0.2278], ["C", 0.1667, 0.1667, 0.2278], ["C", 0.3333, 0.5, 0.2278], ["C", 0.5, 0.8333, 0.2278], ["C", 0.5, 0.3333, 0.2278], ["C", 0.6667, 0.6667, 0.2278], ["C", 0.8333, 0.0, 0.2278], ["C", 0.6667, 0.1667, 0.2278], ["C", 0.8333, 0.5, 0.2278], ["C", 0.0, 0.8333, 0.2278], ["C", 0.0, 0.3333, 0.2278], ["H", 0.1667, 0.6667, 0.2505], ["H", 0.3333, 0.0, 0.2505], ["H", 0.1667, 0.1667, 0.2505], ["H", 0.3333, 0.5, 0.2505], ["H", 0.5, 0.8333, 0.2505], ["H", 0.5, 0.3333, 0.2505], ["H", 0.6667, 0.6667, 0.2505], ["H", 0.8333, 0.0, 0.2505], ["H", 0.6667, 0.1667, 0.2505], ["H", 0.8333, 0.5, 0.2505], ["H", 0.0, 0.8333, 0.2505], ["H", 0.0, 0.3333, 0.2505], ["Ta", 0.3553, 0.8507, 0.6468], ["O", 0.5107, 0.869, 0.6695], ["Sr", 0.3384, 0.4354, 0.7757], ["O", 0.8266, 0.0031, 0.9155], ["O", 0.8468, 0.1568, 0.6866], ["O", 0.3022, 0.6159, 0.8021], ["Sr", 0.1444, 0.8452, 0.8567], ["O", 0.372, 0.6616, 0.9667], ["O", 0.5007, 0.5039, 0.6183], ["O", 0.1518, 0.9034, 0.7873], ["Sr", 0.7752, 0.9429, 0.6498], ["Ta", 0.1554, 0.5204, 0.8297], ["O", 0.5767, 0.1208, 0.727], ["O", 0.8149, 0.1618, 0.964], ["Sr", 0.4269, 0.1067, 0.9339], ["Sr", 0.1982, 0.1423, 0.6506], ["O", 0.7463, 0.6792, 0.6678], ["O", 0.3466, 0.7672, 0.8561], ["O", 0.8438, 0.8032, 0.7442], ["Ta", 0.6889, 0.0085, 0.9387], ["O", 0.0272, 0.3855, 0.8046], ["Sr", 0.9978, 0.2444, 0.894], ["O", 0.0149, 0.5133, 0.9625], ["Sr", 0.4928, 0.8593, 0.8119], ["O", 0.5741, 0.5766, 0.8101], ["O", 0.3718, 0.1828, 0.6183], ["Sr", 0.0067, 0.733, 0.6488], ["O", 0.3196, 0.9142, 0.8979], ["O", 0.1079, 0.1455, 0.7013], ["O", 0.1584, 0.3414, 0.9659], ["Ta", 0.6482, 0.4521, 0.8051], ["O", 0.5617, 0.3958, 0.6717], ["O", 0.3592, 0.4628, 0.9144], ["O", 0.0034, 0.0343, 0.967], ["O", 0.9075, 0.5083, 0.6861], ["O", 0.2069, 0.6821, 0.6714], ["O", 0.815, 0.6219, 0.7903], ["Ta", 0.084, 0.5683, 0.7032], ["O", 0.9218, 0.1015, 0.8508], ["O", 0.0608, 0.6253, 0.8328], ["Ta", 0.4788, 0.9044, 0.8814], ["O", 0.5659, 0.0736, 0.8544], ["O", 0.3321, 0.6888, 0.6186], ["O", 0.8154, 0.6533, 0.6156], ["O", 0.9065, 0.1274, 0.743], ["O", 0.197, 0.8444, 0.6174], ["Sr", 0.0048, 0.9104, 0.9303], ["O", 0.5754, 0.5788, 0.7527], ["O", 0.2577, 0.0893, 0.8386], ["O", 0.9172, 0.8339, 0.8741], ["O", 0.8111, 0.1454, 0.6194], ["Ta", 0.7148, 0.7359, 0.7746], ["O", 0.0009, 0.5391, 0.6173], ["Sr", 0.663, 0.9586, 0.7225], ["Ta", 0.6552, 0.523, 0.6408], ["O", 0.1722, 0.3399, 0.6218], ["O", 0.318, 0.185, 0.967], ["O", 0.6813, 0.3651, 0.769], ["Sr", 0.3438, 0.5402, 0.6536], ["O", 0.3473, 0.1714, 0.7494], ["Ta", 0.2898, 0.3225, 0.9432], ["Sr", 0.342, 0.3185, 0.8697], ["O", 0.1824, 0.4164, 0.8593], ["Sr", 0.1056, 0.9648, 0.736], ["Ta", 0.8185, 0.9036, 0.8522], ["Ta", 0.2683, 0.0943, 0.7994], ["O", 0.6294, 0.8543, 0.8621], ["O", 0.6808, 0.3799, 0.8398], ["O", 0.4502, 0.2981, 0.7993], ["O", 0.4515, 0.0488, 0.7884], ["Sr", 0.2375, 0.6978, 0.9355], ["O", 0.8204, 0.6715, 0.9606], ["O", 0.0967, 0.7157, 0.7271], ["O", 0.5167, 0.9928, 0.9646], ["O", 0.6329, 0.3064, 0.965], ["O", 0.4923, 0.9915, 0.6186], ["O", 0.3116, 0.9792, 0.6658], ["O", 0.5515, 0.311, 0.8949], ["Sr", 0.7228, 0.5561, 0.7141], ["O", 0.2021, 0.1772, 0.914], ["O", 0.6327, 0.1071, 0.9075], ["O", 0.8106, 0.8644, 0.8129], ["Sr", 0.9202, 0.1344, 0.7946], ["O", 0.6384, 0.8627, 0.7716], ["Ta", 0.5204, 0.1812, 0.7583], ["Sr", 0.9615, 0.3493, 0.6451], ["Sr", 0.0394, 0.63, 0.778], ["O", 0.678, 0.8619, 0.9655], ["O", 0.1751, 0.8525, 0.9618], ["Sr", 0.8102, 0.4612, 0.9361], ["O", 0.5149, 0.8309, 0.916], ["O", 0.6371, 0.7958, 0.6162], ["O", 0.9956, 0.9845, 0.6213], ["O", 0.1572, 0.1754, 0.7881], ["O", 0.6781, 0.368, 0.6199], ["O", 0.4696, 0.463, 0.9658], ["O", 0.051, 0.4291, 0.7336], ["Sr", 0.5615, 0.178, 0.6565], ["Sr", 0.579, 0.6577, 0.9344], ["O", 0.1323, 0.4142, 0.6853], ["Ta", 0.0048, 0.2384, 0.7111], ["Ta", 0.6644, 0.2611, 0.8737], ["O", 0.8499, 0.3634, 0.8878]]}, "structure_after_r2scan": {"lattice_angstrom": [[9.228, 5.328, 0.0], [-9.228, 5.328, 0.0], [0.0, 0.0, 46.987]], "sites_fractional": [["Si", 0.0006, 0.5074, 0.584], ["Si", 0.1719, 0.8355, 0.5828], ["Si", 0.9985, 0.9973, 0.5861], ["Si", 0.1678, 0.3335, 0.5863], ["Si", 0.3321, 0.671, 0.5829], ["Si", 0.341, 0.169, 0.5842], ["Si", 0.4992, 0.5017, 0.5811], ["Si", 0.6601, 0.8257, 0.5829], ["Si", 0.4985, 0.9985, 0.5826], ["Si", 0.6698, 0.3412, 0.5827], ["Si", 0.833, 0.6667, 0.5804], ["Si", 0.8277, 0.1624, 0.5854], ["C", 0.1669, 0.668, 0.5691], ["C", 0.3352, 0.002, 0.5693], ["C", 0.168, 0.1665, 0.5724], ["C", 0.3315, 0.5013, 0.571], ["C", 0.499, 0.8341, 0.5691], ["C", 0.5019, 0.3366, 0.5695], ["C", 0.6658, 0.6648, 0.5682], ["C", 0.8317, 0.9979, 0.5714], ["C", 0.6654, 0.1694, 0.5712], ["C", 0.8345, 0.5014, 0.5687], ["C", 0.0022, 0.8347, 0.5706], ["C", 0.999, 0.3336, 0.5727], ["Si", 0.1666, 0.6668, 0.5295], ["Si", 0.3335, 0.0002, 0.5296], ["Si", 0.1664, 0.1664, 0.531], ["Si", 0.3324, 0.4999, 0.53], ["Si", 0.4995, 0.8335, 0.5294], ["Si", 0.5004, 0.3338, 0.5294], ["Si", 0.6663, 0.6662, 0.5288], ["Si", 0.8334, 0.9998, 0.5306], ["Si", 0.6665, 0.1673, 0.5301], ["Si", 0.8335, 0.4998, 0.5291], ["Si", 0.0008, 0.8341, 0.5299], ["Si", 0.9999, 0.333, 0.531], ["C", 0.1667, 0.5, 0.5164], ["C", 0.3333, 0.8333, 0.5164], ["C", 0.1667, 1.0, 0.5164], ["C", 0.3333, 0.3333, 0.5164], ["C", 0.5, 0.6667, 0.5164], ["C", 0.5, 0.1667, 0.5164], ["C", 0.6667, 0.5, 0.5164], ["C", 0.8333, 0.8333, 0.5164], ["C", 0.6667, 1.0, 0.5164], ["C", 0.8333, 0.3333, 0.5164], ["C", 0.0, 0.6667, 0.5164], ["C", 0.0, 0.1667, 0.5164], ["Si", 0.1667, 0.5, 0.4761], ["Si", 0.3333, 0.8333, 0.4761], ["Si", 0.1667, 1.0, 0.4761], ["Si", 0.3333, 0.3333, 0.4761], ["Si", 0.5, 0.6667, 0.4761], ["Si", 0.5, 0.1667, 0.4761], ["Si", 0.6667, 0.5, 0.4761], ["Si", 0.8333, 0.8333, 0.4761], ["Si", 0.6667, 1.0, 0.4761], ["Si", 0.8333, 0.3333, 0.4761], ["Si", 0.0, 0.6667, 0.4761], ["Si", 0.0, 0.1667, 0.4761], ["C", 0.1667, 0.6667, 0.4626], ["C", 0.3333, 0.0, 0.4626], ["C", 0.1667, 0.1667, 0.4626], ["C", 0.3333, 0.5, 0.4626], ["C", 0.5, 0.8333, 0.4626], ["C", 0.5, 0.3333, 0.4626], ["C", 0.6667, 0.6667, 0.4626], ["C", 0.8333, 0.0, 0.4626], ["C", 0.6667, 0.1667, 0.4626], ["C", 0.8333, 0.5, 0.4626], ["C", 0.0, 0.8333, 0.4626], ["C", 0.0, 0.3333, 0.4626], ["Si", 0.1667, 0.6667, 0.4225], ["Si", 0.3333, 0.0, 0.4225], ["Si", 0.1667, 0.1667, 0.4225], ["Si", 0.3333, 0.5, 0.4225], ["Si", 0.5, 0.8333, 0.4225], ["Si", 0.5, 0.3333, 0.4225], ["Si", 0.6667, 0.6667, 0.4225], ["Si", 0.8333, 0.0, 0.4225], ["Si", 0.6667, 0.1667, 0.4225], ["Si", 0.8333, 0.5, 0.4225], ["Si", 0.0, 0.8333, 0.4225], ["Si", 0.0, 0.3333, 0.4225], ["C", 1.0, 0.5, 0.4092], ["C", 0.1667, 0.8333, 0.4092], ["C", 0.0, 0.0, 0.4092], ["C", 0.1667, 0.3333, 0.4092], ["C", 0.3333, 0.6667, 0.4092], ["C", 0.3333, 0.1667, 0.4092], ["C", 0.5, 0.5, 0.4092], ["C", 0.6667, 0.8333, 0.4092], ["C", 0.5, 1.0, 0.4092], ["C", 0.6667, 0.3333, 0.4092], ["C", 0.8333, 0.6667, 0.4092], ["C", 0.8333, 0.1667, 0.4092], ["Si", 1.0, 0.5, 0.3689], ["Si", 0.1667, 0.8333, 0.3689], ["Si", 0.0, 0.0, 0.3689], ["Si", 0.1667, 0.3333, 0.3689], ["Si", 0.3333, 0.6667, 0.3689], ["Si", 0.3333, 0.1667, 0.3689], ["Si", 0.5, 0.5, 0.3689], ["Si", 0.6667, 0.8333, 0.3689], ["Si", 0.5, 1.0, 0.3689], ["Si", 0.6667, 0.3333, 0.3689], ["Si", 0.8333, 0.6667, 0.3689], ["Si", 0.8333, 0.1667, 0.3689], ["C", 0.1667, 0.6667, 0.3555], ["C", 0.3333, 0.0, 0.3555], ["C", 0.1667, 0.1667, 0.3555], ["C", 0.3333, 0.5, 0.3555], ["C", 0.5, 0.8333, 0.3555], ["C", 0.5, 0.3333, 0.3555], ["C", 0.6667, 0.6667, 0.3555], ["C", 0.8333, 0.0, 0.3555], ["C", 0.6667, 0.1667, 0.3555], ["C", 0.8333, 0.5, 0.3555], ["C", 0.0, 0.8333, 0.3555], ["C", 0.0, 0.3333, 0.3555], ["H", 0.1667, 0.6667, 0.3327], ["H", 0.3333, 0.0, 0.3327], ["H", 0.1667, 0.1667, 0.3327], ["H", 0.3333, 0.5, 0.3327], ["H", 0.5, 0.8333, 0.3327], ["H", 0.5, 0.3333, 0.3327], ["H", 0.6667, 0.6667, 0.3327], ["H", 0.8333, 0.0, 0.3327], ["H", 0.6667, 0.1667, 0.3327], ["H", 0.8333, 0.5, 0.3327], ["H", 0.0, 0.8333, 0.3327], ["H", 0.0, 0.3333, 0.3327], ["Si", 0.0021, 0.5018, 0.9975], ["Si", 0.1686, 0.8353, 0.9971], ["Si", 0.0001, 0.0042, 0.9998], ["Si", 0.1632, 0.3328, 0.0016], ["Si", 0.3405, 0.6641, 0.0002], ["Si", 0.332, 0.1675, 0.0023], ["Si", 0.4943, 0.4916, 0.0017], ["Si", 0.667, 0.8345, 0.0017], ["Si", 0.5032, 0.9964, 0.0], ["Si", 0.659, 0.3252, 0.9991], ["Si", 0.831, 0.6658, 0.9964], ["Si", 0.8308, 0.1647, 0.9999], ["C", 0.1696, 0.6678, 0.0115], ["C", 0.335, 0.9995, 0.0121], ["C", 0.166, 0.1679, 0.0145], ["C", 0.3309, 0.4957, 0.0146], ["C", 0.5011, 0.8324, 0.0144], ["C", 0.4995, 0.3307, 0.0148], ["C", 0.6644, 0.6639, 0.0119], ["C", 0.8328, 0.0007, 0.014], ["C", 0.6662, 0.1644, 0.0134], ["C", 0.8313, 0.4983, 0.0107], ["C", 0.9992, 0.8324, 0.0112], ["C", 0.9967, 0.3329, 0.0123], ["Si", 0.1669, 0.6671, 0.0525], ["Si", 0.3335, 0.9994, 0.0531], ["Si", 0.1665, 0.167, 0.0541], ["Si", 0.3327, 0.499, 0.0542], ["Si", 0.5001, 0.8335, 0.054], ["Si", 0.5002, 0.3329, 0.0542], ["Si", 0.6666, 0.666, 0.0531], ["Si", 0.8331, 0.0004, 0.0538], ["Si", 0.6666, 0.1662, 0.0535], ["Si", 0.8332, 0.5001, 0.0522], ["Si", 0.9996, 0.8324, 0.0524], ["Si", 0.999, 0.3333, 0.0533], ["C", 0.1667, 0.5, 0.0669], ["C", 0.3333, 0.8333, 0.0669], ["C", 0.1667, 1.0, 0.0669], ["C", 0.3333, 0.3333, 0.0669], ["C", 0.5, 0.6667, 0.0669], ["C", 0.5, 0.1667, 0.0669], ["C", 0.6667, 0.5, 0.0669], ["C", 0.8333, 0.8333, 0.0669], ["C", 0.6667, 1.0, 0.0669], ["C", 0.8333, 0.3333, 0.0669], ["C", 0.0, 0.6667, 0.0669], ["C", 0.0, 0.1667, 0.0669], ["Si", 0.1667, 0.5, 0.1072], ["Si", 0.3333, 0.8333, 0.1072], ["Si", 0.1667, 1.0, 0.1072], ["Si", 0.3333, 0.3333, 0.1072], ["Si", 0.5, 0.6667, 0.1072], ["Si", 0.5, 0.1667, 0.1072], ["Si", 0.6667, 0.5, 0.1072], ["Si", 0.8333, 0.8333, 0.1072], ["Si", 0.6667, 1.0, 0.1072], ["Si", 0.8333, 0.3333, 0.1072], ["Si", 0.0, 0.6667, 0.1072], ["Si", 0.0, 0.1667, 0.1072], ["C", 0.1667, 0.6667, 0.1206], ["C", 0.3333, 0.0, 0.1206], ["C", 0.1667, 0.1667, 0.1206], ["C", 0.3333, 0.5, 0.1206], ["C", 0.5, 0.8333, 0.1206], ["C", 0.5, 0.3333, 0.1206], ["C", 0.6667, 0.6667, 0.1206], ["C", 0.8333, 0.0, 0.1206], ["C", 0.6667, 0.1667, 0.1206], ["C", 0.8333, 0.5, 0.1206], ["C", 0.0, 0.8333, 0.1206], ["C", 0.0, 0.3333, 0.1206], ["Si", 0.1667, 0.6667, 0.1608], ["Si", 0.3333, 0.0, 0.1608], ["Si", 0.1667, 0.1667, 0.1608], ["Si", 0.3333, 0.5, 0.1608], ["Si", 0.5, 0.8333, 0.1608], ["Si", 0.5, 0.3333, 0.1608], ["Si", 0.6667, 0.6667, 0.1608], ["Si", 0.8333, 0.0, 0.1608], ["Si", 0.6667, 0.1667, 0.1608], ["Si", 0.8333, 0.5, 0.1608], ["Si", 0.0, 0.8333, 0.1608], ["Si", 0.0, 0.3333, 0.1608], ["C", 1.0, 0.5, 0.174], ["C", 0.1667, 0.8333, 0.174], ["C", 0.0, 0.0, 0.174], ["C", 0.1667, 0.3333, 0.174], ["C", 0.3333, 0.6667, 0.174], ["C", 0.3333, 0.1667, 0.174], ["C", 0.5, 0.5, 0.174], ["C", 0.6667, 0.8333, 0.174], ["C", 0.5, 1.0, 0.174], ["C", 0.6667, 0.3333, 0.174], ["C", 0.8333, 0.6667, 0.174], ["C", 0.8333, 0.1667, 0.174], ["Si", 1.0, 0.5, 0.2143], ["Si", 0.1667, 0.8333, 0.2143], ["Si", 0.0, 0.0, 0.2143], ["Si", 0.1667, 0.3333, 0.2143], ["Si", 0.3333, 0.6667, 0.2143], ["Si", 0.3333, 0.1667, 0.2143], ["Si", 0.5, 0.5, 0.2143], ["Si", 0.6667, 0.8333, 0.2143], ["Si", 0.5, 1.0, 0.2143], ["Si", 0.6667, 0.3333, 0.2143], ["Si", 0.8333, 0.6667, 0.2143], ["Si", 0.8333, 0.1667, 0.2143], ["C", 0.1667, 0.6667, 0.2278], ["C", 0.3333, 0.0, 0.2278], ["C", 0.1667, 0.1667, 0.2278], ["C", 0.3333, 0.5, 0.2278], ["C", 0.5, 0.8333, 0.2278], ["C", 0.5, 0.3333, 0.2278], ["C", 0.6667, 0.6667, 0.2278], ["C", 0.8333, 0.0, 0.2278], ["C", 0.6667, 0.1667, 0.2278], ["C", 0.8333, 0.5, 0.2278], ["C", 0.0, 0.8333, 0.2278], ["C", 0.0, 0.3333, 0.2278], ["H", 0.1667, 0.6667, 0.2505], ["H", 0.3333, 0.0, 0.2505], ["H", 0.1667, 0.1667, 0.2505], ["H", 0.3333, 0.5, 0.2505], ["H", 0.5, 0.8333, 0.2505], ["H", 0.5, 0.3333, 0.2505], ["H", 0.6667, 0.6667, 0.2505], ["H", 0.8333, 0.0, 0.2505], ["H", 0.6667, 0.1667, 0.2505], ["H", 0.8333, 0.5, 0.2505], ["H", 0.0, 0.8333, 0.2505], ["H", 0.0, 0.3333, 0.2505], ["Ta", 0.3534, 0.845, 0.6457], ["O", 0.5012, 0.8433, 0.6672], ["Sr", 0.3533, 0.4058, 0.779], ["O", 0.8158, 0.979, 0.915], ["O", 0.8795, 0.1434, 0.6893], ["O", 0.3436, 0.6059, 0.8038], ["Sr", 0.1263, 0.7961, 0.8536], ["O", 0.3698, 0.6581, 0.9669], ["O", 0.5005, 0.5002, 0.6179], ["O", 0.1824, 0.858, 0.7984], ["Sr", 0.7709, 0.9407, 0.6489], ["Ta", 0.1963, 0.5076, 0.8319], ["O", 0.6176, 0.0849, 0.7332], ["O", 0.8155, 0.1527, 0.9636], ["Sr", 0.4151, 0.0819, 0.9339], ["Sr", 0.1993, 0.1377, 0.65], ["O", 0.7497, 0.677, 0.6682], ["O", 0.3422, 0.73, 0.856], ["O", 0.8702, 0.7935, 0.7481], ["Ta", 0.6871, 0.9953, 0.9402], ["O", 0.1068, 0.3552, 0.8057], ["Sr", 0.0057, 0.2224, 0.8968], ["O", 0.0095, 0.5058, 0.9627], ["Sr", 0.5174, 0.847, 0.814], ["O", 0.5923, 0.5449, 0.8105], ["O", 0.3727, 0.1795, 0.618], ["Sr", 0.0061, 0.7241, 0.6492], ["O", 0.3093, 0.8852, 0.8963], ["O", 0.1546, 0.1657, 0.7033], ["O", 0.1638, 0.3406, 0.9652], ["Ta", 0.6694, 0.4225, 0.8062], ["O", 0.5706, 0.396, 0.6708], ["O", 0.3815, 0.4489, 0.9144], ["O", 0.0041, 0.0302, 0.9665], ["O", 0.9129, 0.5037, 0.689], ["O", 0.2001, 0.6746, 0.6703], ["O", 0.8367, 0.5975, 0.7916], ["Ta", 0.0948, 0.5668, 0.7039], ["O", 0.933, 0.0728, 0.8543], ["O", 0.0624, 0.5695, 0.8311], ["Ta", 0.4703, 0.8745, 0.8819], ["O", 0.5644, 0.044, 0.8554], ["O", 0.3268, 0.6828, 0.6179], ["O", 0.8193, 0.6568, 0.6156], ["O", 0.9589, 0.1264, 0.7459], ["O", 0.1926, 0.8415, 0.6174], ["Sr", 0.0086, 0.8938, 0.9321], ["O", 0.5936, 0.5773, 0.7543], ["O", 0.2736, 0.066, 0.8426], ["O", 0.9142, 0.7963, 0.8798], ["O", 0.8084, 0.15, 0.6201], ["Ta", 0.7397, 0.7141, 0.7786], ["O", 0.9963, 0.5291, 0.618], ["Sr", 0.7223, 0.9413, 0.7284], ["Ta", 0.658, 0.5237, 0.6395], ["O", 0.1771, 0.3396, 0.6217], ["O", 0.3252, 0.1791, 0.9672], ["O", 0.7108, 0.3407, 0.7711], ["Sr", 0.3587, 0.5507, 0.6532], ["O", 0.3971, 0.1671, 0.7428], ["Ta", 0.2991, 0.3176, 0.9446], ["Sr", 0.3503, 0.2952, 0.8727], ["O", 0.2009, 0.4018, 0.8634], ["Sr", 0.1358, 0.9798, 0.7376], ["Ta", 0.8231, 0.8751, 0.8578], ["Ta", 0.2978, 0.0557, 0.8044], ["O", 0.6289, 0.8253, 0.8633], ["O", 0.6977, 0.3494, 0.8406], ["O", 0.4721, 0.2666, 0.7988], ["O", 0.4655, 0.0234, 0.7891], ["Sr", 0.2264, 0.678, 0.9361], ["O", 0.8207, 0.6651, 0.9609], ["O", 0.1233, 0.7147, 0.7288], ["O", 0.5197, 0.9866, 0.9649], ["O", 0.6324, 0.3001, 0.965], ["O", 0.4906, 0.9852, 0.618], ["O", 0.3163, 0.9761, 0.6658], ["O", 0.5617, 0.2942, 0.8953], ["Sr", 0.7208, 0.5424, 0.7125], ["O", 0.2078, 0.1666, 0.9155], ["O", 0.6215, 0.081, 0.908], ["O", 0.835, 0.8294, 0.8197], ["Sr", 0.9563, 0.1009, 0.7986], ["O", 0.6902, 0.8635, 0.7783], ["Ta", 0.5478, 0.1594, 0.7591], ["Sr", 0.9775, 0.3469, 0.646], ["Sr", 0.0594, 0.5989, 0.7777], ["O", 0.6765, 0.8509, 0.9662], ["O", 0.1804, 0.8475, 0.962], ["Sr", 0.8065, 0.4511, 0.9357], ["O", 0.5076, 0.8105, 0.9168], ["O", 0.6341, 0.7893, 0.616], ["O", 0.9941, 0.9866, 0.6212], ["O", 0.1839, 0.1176, 0.7854], ["O", 0.678, 0.3714, 0.6188], ["O", 0.4724, 0.4617, 0.9668], ["O", 0.0651, 0.4274, 0.735], ["Sr", 0.5584, 0.1768, 0.6524], ["Sr", 0.592, 0.6513, 0.9341], ["O", 0.1532, 0.42, 0.687], ["Ta", 0.0381, 0.2427, 0.7132], ["Ta", 0.6691, 0.2319, 0.8759], ["O", 0.8536, 0.3347, 0.8903]]}, "definitions": "The barrier for holes is the channel's valence edge less the insulator's, and that for electrons is the insulator's conduction edge less the channel's. By our own rule, the glass's valence edge passes over one filled level for every 20 anions, which in oxides usually puts it 0.2 to 0.7 eV under the highest, and with nitrogen can put it further. Its conduction edge passes over up to as many empty levels that are spread over fewer than ten atoms.", "run_times": ["r²SCAN and HSE06 on the channel's crystal (8 atoms): 8 s on 16 vCPUs (Intel Xeon).", "melt, quench and vibrations of the glass with PET-MAD, 6 runs (104 atoms): 2,223 to 2,954 s each on 4 vCPUs (AMD EPYC).", "r²SCAN relaxation of the glass in the DFT code, 6 runs (104 atoms): 167 to 684 s each on 16 vCPUs (AMD EPYC).", "levels of the glass in the DFT code, once with HSE06 and twice with dielectric-dependent PBE0, 6 runs (104 atoms): 292 to 450 s each on 16 vCPUs (AMD EPYC).", "melt and quench of the insulator on the channel with PET-MAD, 10 runs (271 atoms): 1,277 to 4,691 s each on 16 vCPUs (AMD EPYC).", "r²SCAN relaxation of the stack in the DFT code, 10 runs (367 atoms): 240 to 507 s each on 16 vCPUs (AMD EPYC)."]}